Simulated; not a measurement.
{"formula": "Y2Mn2Cu15", "space_group": "R-3m", "property": "electric field gradients and quadrupole couplings", "method": {"name": "r²SCAN", "program": "dft", "known_error": "In our tests on 74 crystals, none a known magnet or with a U, 83 quadrupole couplings lay typically 10% from the measured ones, but small ones can be far off, and in four salts with nearly degenerate d orbitals Fe's Mössbauer splittings were mostly 1.6 to 3 times too large."}, "notes": ["The gradients are for atoms at rest. Vzz is the tensor's principal value of largest size. A coupling is the size of eQVzz/h, for the isotope's tabulated quadrupole moment Q (Stone, IAEA, INDC(NDS)-0833, 2021). A site's number counts its element's sites in the structure's order.", "The gradients are those of the magnetic state, whose order, uneven filling of the orbitals or slight distortion can give a site a gradient or an asymmetry that the structure's symmetry forbids. Where it makes a site's atoms differ, the largest is given. An NQR line leaves out the hyperfine field of that order, which would split it.", "The remaining notes are on the crystal's structure and ground state.", "r²SCAN can give a metal moments that are too large, or that the real one lacks, and can choose the wrong order."], "caution": "Some of these results are doubtful; see the notes after them.", "structure": {"cell": {"a": 8.482, "c": 12.52}, "sites": [["Y", "6c", 0, 0, 0.3465], ["Mn", "6c", 0, 0, 0.0972], ["Cu", "9d", 0.5, 0, 0.5], ["Cu", "18f", 0.2969, 0, 0], ["Cu", "18h", 0.1663, 0.8337, 0.4875]], "relaxed_in": "r²SCAN", "starting_structure": "a calculated one from the Alexandria database"}, "values": {"sites": {"Y": {"Vzz_1e21_V_per_m2": 0.9, "asymmetry": 0.0}, "Mn": {"Vzz_1e21_V_per_m2": 3.79, "asymmetry": 0.0, "isotope": "55Mn", "quadrupole_coupling_size_MHz": 30.3, "highest_NQR_line_MHz": 9.08}, "Cu1": {"Vzz_1e21_V_per_m2": 2.31, "asymmetry": 0.51, "Vzz_axis": "at right angles to c", "isotope": "63Cu", "quadrupole_coupling_size_MHz": 12.3, "highest_NQR_line_MHz": 6.41}, "Cu2": {"Vzz_1e21_V_per_m2": -3.44, "asymmetry": 0.1, "Vzz_axis": "at 22° to its shortest bond (to Cu)", "isotope": "63Cu", "quadrupole_coupling_size_MHz": 18.3, "highest_NQR_line_MHz": 9.17}, "Cu3": {"Vzz_1e21_V_per_m2": -3.4, "asymmetry": 0.6, "Vzz_axis": "at right angles to c", "isotope": "63Cu", "quadrupole_coupling_size_MHz": 18.1, "highest_NQR_line_MHz": 9.55}}}, "ground_state": {"method": "r²SCAN", "program": "dft", "energy_above_hull_meV_per_atom": 16, "magnetic_order": "antiferromagnetic"}, "notes_on_the_results": {"notes": ["By Löwdin's projections, Cu1's d orbitals hold 9.76 electrons, and dxy + dx²−y² − (dxz + dyz)/2 − dz² is +0.01, with z along the axis of Vzz; Cu2's d orbitals hold 9.77 electrons, and dxy + dx²−y² − (dxz + dyz)/2 − dz² is 0.00, with z along the axis of Vzz; Cu3's d orbitals hold 9.76 electrons, and dxy + dx²−y² − (dxz + dyz)/2 − dz² is 0.00, with z along the axis of Vzz. These counts move charge from anions to cations, so they compare only between sites with like neighbours, and to about 0.03 electron. A positive imbalance makes Vzz more positive, but uneven p orbitals, which aren't counted, often outweigh it.", "At Y and Mn, a coarser mesh of k-points may change the gradient by up to a quarter, or by 0.04 × 10²¹ V/m² where it is small."]}, "run_times": {"this_property": ["r²SCAN single point with electric field gradients, 2 runs (19 atoms, spin-polarised): 55 s (400 k-points) and 6.8 min (864 k-points) on 16 vCPUs.", "r²SCAN single point (19 atoms, 400 k-points, spin-polarised): 3.7 min on 16 vCPUs (Intel Xeon).", "Together these used 3.0 vCPU-hours."]}}